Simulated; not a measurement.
{"material": "amorphous Ti₀.₇Al₀.₃O₁.₈₅ on Si", "family": "amorphous insulators on silicon, germanium and other cubic channels", "design": {"channel": "Si", "host": "Ti", "guest": "Al", "share": 0.3, "nitrogen": 0}, "what": "one cell of amorphous Ti₀.₇Al₀.₃O₁.₈₅", "formula": "Al12Ti28O74", "method": "Quenched from the melt with the learned potential PET-MAD, which also gave the vibrations, and relaxed with its cell in r²SCAN (our DFT code). The gap with vibrations is from one snapshot, so its difference from the gap at rest is noisy. A gap is at Γ. It passes over one filled level for every 20 anions, and up to as many empty ones that are spread over fewer than ten atoms. Our DFT code is version 0.2.0, and VASP is version 6.6.1, in our patched build r10. PET-MAD gives forces in two ways, as the gradient of its energy and by a quicker direct prediction, which needn't agree with it. This cell was quenched with the gradient, and the glasses in the method's own check against measurements with the direct forces. The optical permittivity is from r²SCAN in VASP.", "check_against_measurements": {"summary": "This method failed its check, against internal photoemission from one group on 12 channels and photoemission from seven groups on silicon. Between channels, a change in the insulator's conduction edge over the channel's valence edge was 0.68 eV off (root mean square), where 0.5 was allowed and predicting no change gives 0.70. A change of insulator was 0.69 eV off for electrons, against 0.64, and 0.87 for holes, against 0.92. Without silica, both were about twice as far off as predicting no change. Against internal photoemission, the conduction edges of insulators other than silica lay 0.5 eV too low on silicon, on average, and 0.5 eV too high on germanium. Barriers for holes were 0.7 eV too high on average, and Al₂O₃'s and HfO₂'s on silicon 0.9 to 2.3 eV too high. Nine of the alloy channels weren't compared, SiGe among them. The channel's gap, which the barrier for electrons subtracts, is unchecked, as are the density, the permittivity and the bonds.", "properties": {}}, "caveats": ["By our own rule, a cell is partly crystallised if its cations' strongest Bragg peak is over half a perfect crystal's. Glassy ones have 0.15 to 0.4 of it, and some lie between.", "The hybrid's gaps of these glasses can miss those of real films by about 2 eV either way. Silica's is 9.9 eV against a measured 8.9 (Afanas'ev and Stesmans, 2000)."], "quench_ps": 14.1, "partly_crystallised": false, "density_g_cm3": 3.024, "optical_permittivity_zz": 3.693, "gap_ev": {"r2scan": 3.415, "hse06": 4.612, "dielectric_dependent_pbe0": 5.582, "dielectric_dependent_pbe0_with_vibrations": 5.175}, "cations": {"Al": {"anions_around": 4.333, "median_bond_angstrom": 1.784}, "Ti": {"anions_around": 5.143, "median_bond_angstrom": 1.889}}, "largest_force_left_ev_angstrom": 0.05, "structure_from_learned_potential": {"lattice_angstrom": [[11.679, 0.0, 0.0], [0.0, 11.679, 0.0], [0.0, 0.0, 11.679]], "sites_fractional": [["O", 0.1468, 0.0201, 0.7524], ["O", 0.392, 0.3008, 0.7857], ["O", 0.0876, 0.5243, 0.0016], ["Ti", 0.7315, 0.5361, 0.0672], ["O", 0.3528, 0.6105, 0.6946], ["Ti", 0.4234, 0.1969, 0.9013], ["Ti", 0.4867, 0.1406, 0.5179], ["O", 0.9052, 0.9448, 0.9178], ["Ti", 0.8234, 0.1401, 0.4516], ["O", 0.9847, 0.1171, 0.4597], ["O", 0.8314, 0.5653, 0.1898], ["O", 0.3707, 0.9482, 0.9551], ["O", 0.8059, 0.9199, 0.1008], ["O", 0.1419, 0.2013, 0.6195], ["O", 0.4223, 0.23, 0.1933], ["Ti", 0.8203, 0.7732, 0.1283], ["Al", 0.2762, 0.9131, 0.0747], ["Ti", 0.2079, 0.8018, 0.4955], ["O", 0.9065, 0.7687, 0.2778], ["Ti", 0.0593, 0.4284, 0.1497], ["O", 0.3635, 0.0811, 0.7828], ["Al", 0.2101, 0.5633, 0.6299], ["Al", 0.1631, 0.2453, 0.9773], ["Ti", 0.1336, 0.6603, 0.0718], ["O", 0.5684, 0.8658, 0.3992], ["O", 0.3713, 0.2309, 0.5591], ["O", 0.7531, 0.5489, 0.6803], ["O", 0.7606, 0.0237, 0.7938], ["Ti", 0.8116, 0.6221, 0.3388], ["O", 0.0361, 0.1665, 0.0012], ["O", 0.6407, 0.3796, 0.568], ["O", 0.7951, 0.7924, 0.7126], ["Al", 0.2611, 0.969, 0.8403], ["O", 0.1603, 0.7174, 0.6176], ["O", 0.2825, 0.8298, 0.7689], ["O", 0.5054, 0.3229, 0.988], ["Ti", 0.401, 0.4637, 0.7677], ["O", 0.7521, 0.6822, 0.0163], ["Al", 0.6758, 0.4213, 0.7089], ["O", 0.5907, 0.5128, 0.1366], ["O", 0.2737, 0.4215, 0.6572], ["Al", 0.711, 0.1523, 0.7207], ["O", 0.1324, 0.5727, 0.7639], ["O", 0.3668, 0.7917, 0.5528], ["O", 0.1118, 0.7321, 0.3848], ["Ti", 0.2682, 0.2668, 0.6732], ["Ti", 0.0545, 0.1058, 0.3218], ["Al", 0.5629, 0.5421, 0.2845], ["Al", 0.3402, 0.6337, 0.9647], ["O", 0.1983, 0.8003, 0.1594], ["O", 0.4558, 0.6425, 0.2935], ["O", 0.2063, 0.7043, 0.9313], ["Ti", 0.9167, 0.2063, 0.0824], ["O", 0.7959, 0.2858, 0.3935], ["Ti", 0.8881, 0.9049, 0.7565], ["Ti", 0.0584, 0.8066, 0.2565], ["O", 0.1648, 0.938, 0.9687], ["O", 0.5478, 0.4743, 0.7708], ["O", 0.3174, 0.827, 0.3536], ["O", 0.1752, 0.5326, 0.4874], ["O", 0.1911, 0.1768, 0.3226], ["O", 0.6854, 0.5334, 0.3745], ["O", 0.2995, 0.6163, 0.11], ["O", 0.4121, 0.0575, 0.3855], ["Ti", 0.422, 0.7554, 0.6981], ["Al", 0.16, 0.4741, 0.8749], ["O", 0.3165, 0.4991, 0.9004], ["O", 0.7612, 0.736, 0.4721], ["O", 0.4538, 0.9857, 0.5771], ["O", 0.2899, 0.0212, 0.1743], ["O", 0.1569, 0.3275, 0.8508], ["Ti", 0.757, 0.0017, 0.9601], ["O", 0.5748, 0.1388, 0.9009], ["Al", 0.1555, 0.7323, 0.7777], ["O", 0.0662, 0.4081, 0.3059], ["Ti", 0.7181, 0.6867, 0.6284], ["O", 0.2957, 0.175, 0.9789], ["O", 0.9502, 0.9773, 0.641], ["Ti", 0.0759, 0.5464, 0.375], ["O", 0.5971, 0.1988, 0.4311], ["O", 0.7744, 0.9959, 0.3934], ["O", 0.065, 0.9528, 0.2866], ["O", 0.5042, 0.8833, 0.7845], ["O", 0.5727, 0.1276, 0.6648], ["Ti", 0.4933, 0.8511, 0.9467], ["O", 0.1653, 0.3354, 0.0997], ["O", 0.7842, 0.1553, 0.9973], ["Ti", 0.3291, 0.1297, 0.2659], ["O", 0.927, 0.5666, 0.4206], ["Ti", 0.6573, 0.3493, 0.4227], ["O", 0.7054, 0.7541, 0.2459], ["O", 0.9428, 0.1522, 0.2264], ["O", 0.0276, 0.8086, 0.813], ["O", 0.0021, 0.7731, 0.0701], ["O", 0.4585, 0.7013, 0.9062], ["Ti", 0.4292, 0.9035, 0.4415], ["Ti", 0.7199, 0.8528, 0.3722], ["Ti", 0.0912, 0.0493, 0.6176], ["Al", 0.4863, 0.0181, 0.7222], ["O", 0.7935, 0.1554, 0.5956], ["Al", 0.032, 0.8714, 0.9524], ["O", 0.534, 0.3947, 0.3122], ["O", 0.1718, 0.9472, 0.5218], ["O", 0.4167, 0.8197, 0.1116], ["O", 0.6285, 0.9147, 0.9778], ["O", 0.5675, 0.7121, 0.6489], ["O", 0.7092, 0.2902, 0.7867], ["Ti", 0.3554, 0.7307, 0.2201], ["Ti", 0.5281, 0.3355, 0.155], ["O", 0.7283, 0.4232, 0.9619], ["O", 0.9277, 0.3587, 0.0985], ["Ti", 0.6603, 0.2756, 0.958], ["O", 0.0867, 0.598, 0.2112], ["O", 0.661, 0.2743, 0.1277]]}, "structure_after_r2scan": {"lattice_angstrom": [[11.532, 0.03, -0.018], [0.03, 11.562, 0.133], [-0.018, 0.133, 11.731]], "sites_fractional": [["O", 0.1354, 0.0173, 0.7506], ["O", 0.3995, 0.2943, 0.7878], ["O", 0.0801, 0.5263, 0.0079], ["Ti", 0.7372, 0.5359, 0.069], ["O", 0.3495, 0.6059, 0.6961], ["Ti", 0.4285, 0.1908, 0.9071], ["Ti", 0.5, 0.1403, 0.506], ["O", 0.9007, 0.9483, 0.9167], ["Ti", 0.818, 0.1499, 0.4474], ["O", 0.9852, 0.1184, 0.4654], ["O", 0.8328, 0.556, 0.1951], ["O", 0.3733, 0.9583, 0.9469], ["O", 0.8006, 0.9332, 0.1015], ["O", 0.1586, 0.1944, 0.6125], ["O", 0.4212, 0.2342, 0.1895], ["Ti", 0.8174, 0.7839, 0.1274], ["Al", 0.2789, 0.9187, 0.0687], ["Ti", 0.2057, 0.7991, 0.4981], ["O", 0.9055, 0.7687, 0.2744], ["Ti", 0.0611, 0.4278, 0.1569], ["O", 0.3555, 0.0861, 0.7693], ["Al", 0.2073, 0.5564, 0.6351], ["Al", 0.1613, 0.2437, 0.9952], ["Ti", 0.1299, 0.6617, 0.0728], ["O", 0.5679, 0.8659, 0.3974], ["O", 0.3891, 0.2399, 0.5438], ["O", 0.7554, 0.546, 0.6745], ["O", 0.7585, 0.0258, 0.7892], ["Ti", 0.8134, 0.6228, 0.3374], ["O", 0.0447, 0.1532, 0.0399], ["O", 0.6328, 0.3782, 0.5687], ["O", 0.7902, 0.7895, 0.7156], ["Al", 0.2565, 0.9694, 0.8337], ["O", 0.1556, 0.7149, 0.6197], ["O", 0.2785, 0.8289, 0.7678], ["O", 0.5098, 0.3213, 0.9857], ["Ti", 0.3975, 0.4596, 0.7741], ["O", 0.7566, 0.6838, 0.0196], ["Al", 0.6716, 0.4224, 0.7063], ["O", 0.5918, 0.5125, 0.1351], ["O", 0.2723, 0.4123, 0.6658], ["Al", 0.7127, 0.1551, 0.7146], ["O", 0.1276, 0.5692, 0.7675], ["O", 0.3653, 0.7924, 0.5523], ["O", 0.1101, 0.7332, 0.386], ["Ti", 0.2889, 0.2528, 0.6632], ["Ti", 0.048, 0.1084, 0.3261], ["Al", 0.5621, 0.54, 0.2819], ["Al", 0.3375, 0.6299, 0.9646], ["O", 0.1979, 0.8044, 0.1569], ["O", 0.4543, 0.6414, 0.2906], ["O", 0.2028, 0.7025, 0.9316], ["Ti", 0.9131, 0.2014, 0.0969], ["O", 0.807, 0.3056, 0.4003], ["Ti", 0.8843, 0.9039, 0.7561], ["Ti", 0.0604, 0.8092, 0.256], ["O", 0.1651, 0.9394, 0.9643], ["O", 0.5465, 0.4762, 0.7735], ["O", 0.3171, 0.8268, 0.3498], ["O", 0.1807, 0.5319, 0.4908], ["O", 0.1877, 0.1775, 0.3201], ["O", 0.6827, 0.5359, 0.3756], ["O", 0.2988, 0.6168, 0.1099], ["O", 0.4195, 0.0625, 0.3769], ["Ti", 0.4208, 0.7518, 0.6989], ["Al", 0.1503, 0.471, 0.8826], ["O", 0.3106, 0.4939, 0.9052], ["O", 0.7634, 0.7375, 0.4713], ["O", 0.4514, 0.9899, 0.5687], ["O", 0.2934, 0.0223, 0.1711], ["O", 0.1349, 0.3254, 0.873], ["Ti", 0.7494, 0.008, 0.9536], ["O", 0.5836, 0.1301, 0.9119], ["Al", 0.1509, 0.7299, 0.7782], ["O", 0.0648, 0.4068, 0.3129], ["Ti", 0.7189, 0.687, 0.6255], ["O", 0.2978, 0.1767, 0.9819], ["O", 0.9444, 0.9699, 0.6348], ["Ti", 0.0784, 0.5459, 0.3787], ["O", 0.6244, 0.1914, 0.4279], ["O", 0.7764, 0.9978, 0.3947], ["O", 0.0616, 0.9562, 0.2857], ["O", 0.5011, 0.8842, 0.7775], ["O", 0.5738, 0.1265, 0.6605], ["Ti", 0.4916, 0.8495, 0.9388], ["O", 0.1733, 0.3374, 0.1134], ["O", 0.7935, 0.1613, 0.9907], ["Ti", 0.3266, 0.1328, 0.2616], ["O", 0.9288, 0.5691, 0.4239], ["Ti", 0.6628, 0.3575, 0.4241], ["O", 0.7044, 0.7565, 0.2446], ["O", 0.9195, 0.1558, 0.2479], ["O", 0.0228, 0.8075, 0.8156], ["O", 0.9994, 0.7774, 0.0709], ["O", 0.4536, 0.699, 0.8996], ["Ti", 0.4266, 0.9046, 0.4356], ["Ti", 0.722, 0.8559, 0.3708], ["Ti", 0.0862, 0.0477, 0.6122], ["Al", 0.4799, 0.019, 0.7121], ["O", 0.7986, 0.1621, 0.5932], ["Al", 0.0295, 0.8748, 0.9507], ["O", 0.5379, 0.3903, 0.3105], ["O", 0.1708, 0.9473, 0.5202], ["O", 0.4153, 0.8204, 0.1027], ["O", 0.6324, 0.9004, 0.9689], ["O", 0.5657, 0.71, 0.6461], ["O", 0.7071, 0.2902, 0.7854], ["Ti", 0.3544, 0.7322, 0.2159], ["Ti", 0.5338, 0.3352, 0.1525], ["O", 0.735, 0.4239, 0.9629], ["O", 0.9314, 0.3544, 0.1028], ["Ti", 0.6681, 0.2768, 0.9566], ["O", 0.0908, 0.599, 0.2155], ["O", 0.6664, 0.2685, 0.1289]]}, "run_times": ["r²SCAN and HSE06 on the channel's crystal in our DFT code (8 atoms): 26 s on 16 vCPUs (Intel Xeon).", "melt and quench of the insulator on the channel with PET-MAD, 10 runs (218 atoms): 627 to 1,210 s each on 16 vCPUs (AMD EPYC, Intel Xeon).", "r²SCAN relaxation of the stack in our DFT code, 10 runs (218 atoms): 109 to 394 s each on 16 vCPUs (AMD EPYC, Intel Xeon).", "melt, quench and vibrations of the glass with PET-MAD, on its energy's gradient, 6 runs (114 atoms): 4,438 to 4,756 s each on 4 vCPUs (AMD EPYC).", "r²SCAN relaxation of the glass in our DFT code, 6 runs (114 atoms): 216 to 550 s each on 16 vCPUs (AMD EPYC, Intel Xeon).", "levels of the glass in our DFT code, once with HSE06 and twice with dielectric-dependent PBE0, 6 runs (114 atoms): 362 to 529 s each on 16 vCPUs (AMD EPYC, Intel Xeon)."]}